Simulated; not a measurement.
{"formula": "Yb2NiIrO6", "space_group": "C2/m", "property": "magnetic ground state among collinear orders", "method": {"name": "r²SCAN+U (U = 2.4 eV on Ni)", "program": "dft", "known_error": "On oxides and halides with a U in our tests, it told rightly whether a magnet has a net moment or is an antiferromagnet in 158 of 184, missed measured ordered moments by 0.3 μB on average, and gave an order to 10 of 11 that really have none."}, "notes": ["The moments are spins alone, and a site's is that within a sphere whose radius is about 0.4 of its atom's shortest bond. That holds only a third to three quarters of a 4d or 5d ion's spin.", "A label such as O1 counts that element's sites, in the structure's order.", "The values with spin–orbit coupling rest on a further run, with no atom moved and the spins started along c. All the others leave it out.", "r²SCAN binds trivalent Yb too weakly, by about 0.6 eV for each Yb atom beyond its usual error, and divalent YbCl₂ by 0.4, in our tests against measurement. It also puts Yb's filled 4f levels too high, which narrows the gap of a compound of divalent Yb or closes it.", "The magnetic orders were compared without spin–orbit coupling, which is strong on Ir, and can change which is lowest."], "caution": "Some of these results are doubtful; see the notes after them.", "values": {"magnetic_order": "ferrimagnetic", "kind_of_order_is_decided_in_this_method": true, "net_moment_μB_per_formula_unit": 1.0, "magnetisation_T": 0.1, "site_moments_μB": {"Yb": 0.74, "Ni": -1.63, "Ir": 0.59, "O1": 0.06, "O2": 0.05}, "spin_polarisation_at_fermi_level_percent": -100, "whole_band_gap_of_the_insulating_spin_eV": 2.33, "with_spin_orbit": {"sizes_of_spin_moments_μB": {"Yb": 0.67, "Ni": 1.64, "Ir": 0.47}, "net_spin_moment_μB_per_formula_unit": 0.57}, "without_it_on_the_same_k_points": {"sizes_of_spin_moments_μB": {"Yb": 0.75, "Ni": 1.63, "Ir": 0.59}, "net_spin_moment_μB_per_formula_unit": 1.0}, "list_of_orders": [{"order": "the ground state's order (spins opposed in all of the Ir–Ni pairs at 3.82 Å, all at 3.90 Å and all of the Ni–Yb pairs at 3.22 Å)", "energy_meV_per_magnetic_atom": -65}, {"order": "spins opposed in half of the Ir–Ni pairs at 3.82 Å, all at 3.90 Å and none of the Ni–Yb pairs at 3.22 Å", "energy_meV_per_magnetic_atom": -51}, {"order": "parallel spins on Yb and Ni with Ir opposed (0.4 μB on Ir) and another filling of the orbitals", "energy_meV_per_magnetic_atom": -46}, {"order": "parallel spins on Yb and Ni with Ir opposed (0.4 μB on Ir)", "energy_meV_per_magnetic_atom": 0}]}, "structure": {"cell": {"a": 9.554, "b": 5.327, "c": 5.467, "beta": 125.07}, "sites": [["Yb", "4i", 0.2484, 0, 0.7214], ["Ni", "2a", 0, 0, 0], ["Ir", "2d", 0, 0.5, 0.5], ["O", "4i", 0.2584, 0, 0.1379], ["O", "8j", 0.0729, 0.2519, 0.3237]], "relaxed_in": "r²SCAN+U (U = 2.4 eV on Ni)", "starting_structure": "a calculated one from the Alexandria database"}, "ground_state": {"method": "r²SCAN+U", "program": "dft", "energy_above_hull_meV_per_atom": 117}, "notes_on_the_results": {"notes": ["By their coarse meshes of k-points, the list's energies can be several meV off.", "The polarisation is averaged over about 0.1 eV, and is negative since it favours the minority spin.", "Another structure of this formula, one built by analogy with a form of Ca₂NiIrO₆, in space group P2_1/c, lies 73 meV per atom below the crystal.", "Ni and Ir spins are opposed in all of the Ir–Ni pairs at 3.82 Å and in all at 3.91 Å. The pairs of Ni and Ir spins that O bridges at over 140° are Ir–O–Ni at 3.82 Å (147°) and 3.91 Å (143°), all opposed.", "This is the lowest state found from 16 collinear starts. The list's distances and energies, per Yb or Ni or Ir atom, are from rougher runs with fewer k-points, on the structure relaxed from parallel spins. With the two compared states relaxed and with the full k-points, this state lies 18.5 meV per Yb or Ni or Ir atom below the state that is the list's zero. The list leaves out further states, from −44 up.", "The electrons with a U may settle in several states, and this is the lowest that a search found in this cell.", "It is a half-metal, with its gap in the majority spin.", "The crystal comes out as a metal with its U, which suits insulators: a U favours moments, and an order of charges or orbitals that would open a gap can be missed."]}}